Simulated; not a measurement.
{"formula": "ScOCl", "space_group": "Pmmn", "property": "point defect", "of": {"defect": "O vacancy"}, "method": {"name": "DD-RSH-CAM supercell at one k-point, with the atoms held where r²SCAN+rVV10 left them after a search in PBEsol, and corrected for its size", "program": "VASP 6.6.1, with our DFT code for the band gap and the permittivities, and pydefect 0.10.1 for the correction", "known_error": "Seven anion vacancies' levels were 0.2 eV from measured ones on average."}, "notes": ["Charges from +2 to −2 were calculated, in a supercell of 48 atoms whose images lie 10.5 Å apart. There, at one mean-value k-point, away from Γ, VASP relaxed eleven defect structures with PBEsol, and then, with r²SCAN+rVV10, the best at each charge that the defect held. A relaxation stops, often at its first step in the second functional, once it is predicted to gain under 4 meV more in the first or 8 meV in the second, and that gain is counted. One that runs out of steps may have up to 50 meV left. The size correction (after Kumagai and Oba) uses a static permittivity of 4.5 to 12.5 by axis.", "Each charge's spin was chosen at a k-point that splits degenerate levels, and in PBEsol unless another came close there, so a higher one may be the true one.", "The remaining notes are on the crystal's structure and ground state.", "The gap in r²SCAN+rVV10 is typically 20 to 30% too narrow, by our tests."], "caution": "Some of these results are doubtful; see the notes after them.", "structure": {"origin_choice": 2, "cell": {"a": 3.46, "b": 3.941, "c": 8.097}, "sites": [["Sc", "2a", 0.25, 0.25, 0.1162], ["O", "2b", 0.25, 0.75, 0.0384], ["Cl", "2b", 0.25, 0.75, 0.6606]], "relaxed_in": "r²SCAN+rVV10", "starting_structure": "a calculated one from the Materials Cloud three-dimensional crystals database, as copied in the data set Massive Atomic Diversity"}, "values": {"host_band_gap_eV": 7.84, "stable_charges": [2, 1, 0, -1, -2], "transition_levels": [{"charges": "+2/+1", "above_valence_band_eV": 3.73, "below_conduction_band_eV": 4.11}, {"charges": "+1/0", "above_valence_band_eV": 4.86, "below_conduction_band_eV": 2.98}, {"charges": "0/-1", "above_valence_band_eV": 6.96, "below_conduction_band_eV": 0.89}, {"charges": "-1/-2", "above_valence_band_eV": 7.36, "below_conduction_band_eV": 0.48}]}, "ground_state": {"method": "r²SCAN+rVV10", "program": "our DFT code", "energy_above_hull_meV_per_atom": 18, "magnetic_order": "none"}, "notes_on_the_results": {"notes": ["VASP then ran DD-RSH-CAM on five of the defect's structures and on the perfect cell, with the atoms held. Those are the states that were stable in r²SCAN or might become so, and the hybrid hasn't tested any other charge. The valence-band top is the perfect cell's highest level, moved by r²SCAN's step from its k-point to the true top, and the gap of 7.8 eV is DD-RSH-CAM's by our DFT code. DD-RSH-CAM's share of exact exchange falls from 100% at short range to 29% at long range, which is the inverse of the crystal's electronic permittivity, and is half way between at 0.4 Å.", "As the Fermi level rises through the gap, the defect's charge goes from +2 to +1, then 0, then −1, then −2. (+2/+1) lies 3.73 eV above the valence-band top and 4.11 eV below the conduction-band bottom. (+1/0) lies 4.86 eV above the valence-band top and 2.98 eV below the conduction-band bottom. (0/−1) lies 6.96 eV above the valence-band top and 0.89 eV below the conduction-band bottom. (−1/−2) lies 7.36 eV above the valence-band top and 0.48 eV below the conduction-band bottom.", "Counting from the valence-band top, the study from r²SCAN+rVV10's energies, in HSE06's gap of 6.0 eV, has (+2/+1) at 2.75 eV; (+1/0) at 3.73 eV; (0/−1) at 5.36 eV; (−1/−2) at 5.80 eV. That puts (+2/+1) 3.25 eV, (+1/0) 2.27 eV, (0/−1) 0.64 eV and (−1/−2) 0.20 eV below HSE06's conduction-band bottom.", "At a charge of +2, its 4 nearest Sc (at first 2.07 to 2.14 Å away) move about 0.25 Å outwards. At a charge of +1, with one unpaired electron and 80% of the atoms' spin on four Sc, its 4 nearest Sc (at first 2.07 to 2.14 Å away) move about 0.15 Å outwards. At a charge of 0, its 4 nearest Sc (at first 2.07 to 2.14 Å away) move by under 0.05 Å on average. At a charge of −1, with one unpaired electron and 66% of the atoms' spin on two Sc, its 4 nearest Sc (at first 2.07 to 2.14 Å away) move about 0.05 Å inwards. At a charge of −2, with two unpaired electrons and 89% of the atoms' spin on four Sc, its 4 nearest Sc (at first 2.07 to 2.14 Å away) move by up to 0.2 Å inwards.", "In the study in r²SCAN, the last electron at a charge of −2 is bound hardly more deeply, if at all, than one that traps itself in the perfect crystal, which gains 0.48 eV with its self-interaction avoided. So it may belong or pass to the host, and that charge may not be stable. In our tests on nine oxides of Zn, Cd or main-group metals, DD-RSH-CAM's gap was always wider than the measured one, by 0.7 eV on average. So this gap may be too wide, and levels may lie nearer one edge or both than is given.", "The remaining notes are on the crystal's structure and ground state.", "The crystal lies 18 meV per atom above another structure of this formula, one built by analogy with a form of YOCl, in space group R-3m."]}, "run_times": {"this_property": ["Our DFT code, r²SCAN DFPT permittivity and Born charges with their ground state (6 atoms, 80 k-points, further k-points of its own for the field's response): 16 s on 4 vCPUs (AMD EPYC).", "Our DFT code, RPA@r²SCAN dielectric matrix at one q-point with its ground state (6 atoms, 4 k-points, 991 empty bands, 150 eV screening cutoff): 10 s on 16 vCPUs (Intel Xeon).", "Our DFT code, DD-RSH-CAM single point (6 atoms, 64 k-points): 25 s on 16 vCPUs (Intel Xeon).", "Our DFT code, DD-RSH-CAM's screened stand-in single point with band energies (6 atoms, 64 k-points, bands at 3 k-points): 52 s on 16 vCPUs (AMD EPYC).", "Our DFT code, r²SCAN single point, 2 runs (6 atoms): 5 s (80 k-points) and 8 s (336 k-points) on 4 vCPUs (AMD EPYC).", "Our DFT code, r²SCAN single point with band energies, 2 runs (6 atoms, 80 k-points): 5 s (bands at 4 k-points) and 9 s (bands at 127 k-points) on 4 vCPUs (AMD EPYC).", "Our DFT code, HSE06 single point with band energies (6 atoms, 64 k-points, bands at 3 k-points): 24 s on 16 vCPUs (Intel Xeon).", "Our DFT code, r²SCAN single point with band energies (6 atoms, 216 k-points, bands at 4 k-points): 6 s on 4 vCPUs (Intel Xeon).", "Our DFT code, r²SCAN DFPT Γ-point phonons, permittivity and Born charges with their ground state (6 atoms, 80 k-points, further k-points of its own for the field's response): 29 s on 4 vCPUs (Intel Xeon).", "pydefect, finite-size charge corrections, 17 runs: 2 to 3 s each on 4 vCPUs, summing to 36 s.", "Its runs, timed or not, include those on the perfect crystal, and the semilocal search for the defect's structures."]}}